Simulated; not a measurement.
{"formula": "As", "space_group": "R-3m", "property": "the elastic constants, and the bulk, shear and Young's moduli", "method": {"name": "small strains, starting from the crystal as relaxed in r²SCAN+D3", "program": "our DFT code", "run_in": "r²SCAN+D3", "as_run": ["Our DFT code strained the relaxed crystal, in r²SCAN+D3."], "by_quantity": ["bulk modulus: r²SCAN+D3, Hill's mean"], "in_general": "The cell is strained slightly along each independent direction, its atoms are relaxed, and the elastic constants are read from the stresses, in the ground state's own method and magnetic order. The moduli are Hill's means for a dense polycrystal at 0 K. They say how a perfect crystal gives at first, and nothing of when it yields or breaks. Our DFT code, VASP or ABINIT gives the forces and stresses, and our own scripts fit the constants to them. Outside our DFT code they also relax the atoms, and they correct VASP's stress for its cutoff."}, "notes": ["Our DFT code strained the relaxed crystal, in r²SCAN+D3."], "caution": "Some of these results are doubtful; see the notes after them.", "structure": {"cell": {"a": 3.754, "c": 10.673}, "sites": [["As", "6c", 0, 0, 0.2262]], "relaxed_in": "r²SCAN+D3", "starting_structure": "a measured one from the Crystallography Open Database"}, "values": {"bulk_modulus_in_GPa": 44, "shear_modulus_in_GPa": 30, "Young's_modulus_in_GPa": 74}, "notes_on_the_results": {"notes": ["Elastic constants in GPa (atoms relaxed under strains of about 2%, x along a and y in the plane of a and b): C₁₁ = 142, C₁₂ = 48.1, C₁₃ = 30.6, C₃₃ = 28.9, C₄₄ = 41.1, C₁₄ = −25.8.", "A polycrystal, by Hill's mean: bulk modulus 43.9 GPa, shear modulus 30.2 GPa, Young's modulus 73.7 GPa, Poisson's ratio 0.22. The crystal is so anisotropic that the mean is only a rough guide, since Reuss's and Voigt's bounds put the bulk modulus between 28.9 and 59.0 GPa and the shear modulus between 21.1 and 39.4 GPa."]}, "run_times": {"this_calculation": ["Our DFT code, r²SCAN+D3 relaxation in a fixed cell for the elastic constants, 4 runs (2 atoms, 22×22×22 k-mesh): from 36 s (5 steps) to 74 s (4 steps) on 16 vCPUs, summing to 3.3 min."]}}